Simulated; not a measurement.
{"formula": "YIr2Si2", "space_group": "I4/mmm", "property": "plasma frequency and Fermi velocity", "method": {"name": "r²SCAN", "program": "The DFT code and BoltzTraP2 26.3.1", "known_error": "In our tests on 28 metals, its plasma frequencies missed the measured ones by 13% in the median and were mostly too high, most of all in the magnets Fe and FeSn, at 1.7 and 2.6 times the measured."}, "notes": ["BoltzTraP2 interpolated the bands from 264 irreducible k-points. The sums over the Fermi surface are at 300 K, without spin–orbit coupling. The plasma frequency is Drude's, unscreened. All electrons are taken to have one mean free path λ, which isn't calculated. Correlations that make electrons heavier are left out."], "caution": "The crystal's structure or ground state is in some doubt; see the notes after the results.", "structure": {"cell": {"a": 4.061, "c": 9.935}, "sites": [["Y", "2a", 0, 0, 0], ["Ir", "4d", 0, 0.5, 0.25], ["Si", "4e", 0, 0, 0.3778]], "relaxed_in": "r²SCAN", "starting_structure": "a calculated one from the Materials Project"}, "values": {"plasma_frequency_eV": 4.47, "rms_fermi_velocity_1e5_m_per_s": 5.77, "resistivity_times_mean_free_path_1e-16_ohm_m2": 16.8, "lowest_plasma_frequency_eV": 3.86, "highest_plasma_frequency_eV": 5.48, "resistivity_times_mean_free_path_along_best_axis_1e-16_ohm_m2": 12.0, "resistivity_times_mean_free_path_along_worst_axis_1e-16_ohm_m2": 20.9}, "ground_state": {"method": "r²SCAN", "program": "dft", "energy_above_hull_meV_per_atom": 0, "magnetic_order": "none"}, "notes_on_the_results": {"notes": ["The plasma frequency is 3.86 eV in the ab plane and 5.48 along c, with a root mean square of 4.47.", "The resistivity times λ is 20.9 × 10⁻¹⁶ Ω m² in the ab plane and 12.0 along c, with a harmonic mean of 16.8.", "The remaining notes are on the crystal's structure and ground state.", "Learned potentials relaxed some other structures of this formula and put them higher, and DFT didn't calculate them, so one may still be lower."]}, "run_times": {"this_property": ["r²SCAN single point with band energies, 3 runs (5 atoms, 512 k-points): from 5 s (bands at 89 k-points) to 9 s (bands at 264 k-points) on 4 vCPUs (AMD EPYC), summing to 22 s.", "BoltzTraP2, band interpolation and Boltzmann transport, 2 runs (5 atoms, 3 bands): 7 s (264 irreducible k-points) and 8 s (89 irreducible k-points) on 4 vCPUs (Intel Xeon).", "Together these used 2.5 vCPU-minutes."]}}